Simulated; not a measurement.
{"formula": "K3CmF8", "space_group": "I4/mmm", "property": "band gap", "method": {"name": "HSE06, without phonons or spin–orbit coupling, but for the values that name the coupling", "program": "dft", "known_error": "We have no test on such magnets, and in our tests on four magnetic dioxides of actinides HSE06 missed the measured gap by 0.3 eV on average."}, "notes": ["The least direct gap is taken within one spin.", "HSE06's band edges were sought on its k-mesh, at points where the ground state's bands lie at or near their edges, and where its own levels pointed to a narrower gap. So a place that symmetry doesn't fix is usually taken from those bands, and is only rough.", "That is with the moments along c, and is only an estimate, since a magnet's band edges may be other states in the two methods.", "Coordinates of k are in the reciprocal axes of the conventional cell.", "The remaining notes are on the crystal's structure and ground state.", "Nearly all the compounds of Cm from which the hull is built are copies of like elements' compounds, so a missing competing phase is likelier than usual.", "A partly filled 5f shell has several states in r²SCAN, and a calculation can end in one that is up to 0.1 eV per atom above the lowest, with another gap and another ranking of the magnetic orders.", "The ground state's moments on curium are the spins alone, without the orbital moments that spin–orbit coupling brings. The real moments on curium, and their order, may be quite different, or they may vanish.", "r²SCAN puts the filled 5f levels of curium too high and the empty ones too low, so the real gap may be much wider than r²SCAN's, as it was by 1.5 to 2 eV in our tests of three dioxides.", "r²SCAN can choose the wrong magnetic order, or give one to a crystal that really has none."], "caution": "The crystal's structure or ground state is in some doubt; see the notes after the results.", "values": {"band_gap_eV": 1.13, "gap_type": "indirect, but nearly direct", "valence_top_at": "Γ", "conduction_bottom_at": "near k = (0.4, 0.4, 0)", "least_direct_gap_eV": 1.16, "least_direct_gap_at": "near k = (0.4, 0.4, 0)", "band_gap_with_spin_orbit_eV": 1.18}, "structure": {"cell": {"a": 5.884, "c": 11.757}, "sites": [["K", "2a", 0, 0, 0], ["K", "4d", 0, 0.5, 0.25], ["Cm", "2b", 0, 0, 0.5], ["F", "16m", 0.2146, 0.2146, 0.391]], "relaxed_in": "r²SCAN", "starting_structure": "a guess, made by putting other elements into another crystal's structure, with its cell estimated from like compounds, by learned potentials and a fit to DFT's volumes"}, "ground_state": {"method": "r²SCAN", "program": "dft", "energy_above_hull_meV_per_atom": 8, "band_gap_eV": 0.16, "band_gap_with_spin_orbit_eV": 0.21, "magnetic_order": "ferromagnetic", "kind_of_order_is_decided_in_this_method": false}, "notes_on_the_results": {"notes": ["Both edges belong to the majority spin.", "The gap with spin–orbit coupling is HSE06's, plus the 0.05 eV that the coupling adds to the gap in r²SCAN on this structure.", "The coupling changes the ground state's gap by at most a third, and on average narrows its direct gaps by under a third of the least one, so the bands are taken not to be inverted by it.", "The remaining notes are on the crystal's structure and ground state.", "The magnetic order is undecided, since the lowest states are too close to rank with confidence.", "A distortion to a lower symmetry strains the crystal by up to 0.5% and shifts atoms by up to 0.03 Å, which is averaged out in the structure that is given."]}, "run_times": {"this_property": ["HSE06 single point with band energies, 2 runs (12 atoms, 32 k-points, bands at 3 k-points, spin-polarised): 1.9 to 2.8 min each on 16 vCPUs (Intel Xeon).", "PBEsol+U single point, 2 runs (12 atoms, 16 k-points, spin-polarised): 5 to 6 s each on 4 vCPUs (AMD EPYC).", "PBEsol+U search for the lowest filling of the orbitals (12 atoms, 16 k-points, spin-polarised, light settings): 6 s on 4 vCPUs (AMD EPYC).", "Together these used 76 vCPU-minutes."]}}